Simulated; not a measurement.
{"stack": "monoclinic HfO₂(001) between TaN(001) electrodes", "model": "The clean cell has 310 atoms and an area of 132 Å², with sides of 11.5 and 11.6 Å. It repeats the electrode and the oxide with no vacuum, so it's a shorted capacitor with two interfaces, whose outer planes of metal are 19.0 Å apart. The electrode is 5 atomic planes of stoichiometric rock-salt TaN(001). It's strained by +3.4% and +2.0% in the plane, to fit the oxide, which has r²SCAN's lattice. The oxide has its exact formula, with no further oxygen for the electrode. From interface 1 to 2, its planes of 10 cations have 12, 18, 20, 20, 20, 19 and 11 O atoms before, between and after them. The electrode has drawn O outwards, so that the oxide's outer layers are rebuilt and have O vacancies of their own. The learned potential PET-MAD annealed its faces from 2200 K, with springs that kept the electrode whole and the layers from mixing. r²SCAN took the lowest of 2 such stacks, tried 28 local disturbances on it (none of the last round lowered it by over 0.06 eV), and relaxed its atoms and period. It is one model, and a real interface has many structures. ", "method": "Plane-wave PAW DFT, with waves that fade out about a cutoff of 510 eV and end at 561, a shifted 2×2×1 k-mesh and 0.2 eV of Gaussian smearing, extrapolated to none. The meta-GGA r²SCAN relaxed all the atoms. The screened hybrid HSE06, the meta-GGA LAK and the GGA PBEsol are single points on its structures. Each functional's last run had a search for lower electronic states, and a free spin unless a note says otherwise. A hybrid gives the oxide the widest gap of these, and is the least suited to the metal. The edges of monoclinic HfO₂ are its own crystal's, unstrained, over the whole zone and with r²SCAN's shift from spin–orbit coupling. The edges are lined up by the potential at the oxide's inner atoms, and followed along its slope to 2 Å from the metal's outer plane.", "known_errors": "Against 10 measured barriers for electrons, in stacks with stoichiometric interfaces, HSE06 was 1.34 eV off on average (42% of their size), mostly too low. That failed our check, as it did no better between like cases than predicting no change. Against 8 measured barriers for electrons, in stacks with oxidised interfaces, HSE06 was 0.80 eV off on average (25% of their size), mostly too low. That failed our check, as it did no better between like cases than predicting no change. A defect's shift of the barrier had the measured sign in 9 of 9 cases in HSE06, as a median over sites, though 7 of those medians were under 0.1 eV. No formation energy or size of a shift was checked.", "notes": ["The clean oxide has filled states of its own in its gap, 0.5 eV under the Fermi level in r²SCAN."], "barriers_from_the_fermi_level_eV": {"interface 1": {"electrons": {"HSE06": 0.96, "LAK": 0.7, "r²SCAN": 0.65, "PBEsol": 0.47}, "holes": {"HSE06": 4.72, "LAK": 4.11, "r²SCAN": 3.93, "PBEsol": 3.5}}, "interface 2": {"electrons": {"HSE06": 0.71, "LAK": 0.48, "r²SCAN": 0.44, "PBEsol": 0.3}, "holes": {"HSE06": 4.97, "LAK": 4.32, "r²SCAN": 4.14, "PBEsol": 3.67}}}, "rise_of_an_electron's_energy_towards_interface_2_eV_per_nm": {"HSE06": {"monoclinic HfO₂(001)": -0.17}, "LAK": {"monoclinic HfO₂(001)": -0.14}, "r²SCAN": {"monoclinic HfO₂(001)": -0.14}, "PBEsol": {"monoclinic HfO₂(001)": -0.11}}, "bader_electrons_gained_by_the_electrode_per_nm2_of_interface": {"HSE06": -1.43, "LAK": -1.49, "r²SCAN": -1.45, "PBEsol": -1.42}, "states_at_the_fermi_level_per_eV_and_oxide_atom_by_distance_from_interface_1": {"HSE06": {"3 Å": 0.021, "5 Å": 0.001, "7 Å": 0.0, "10 Å": 0.0, "12 Å": 0.0, "14 Å": 0.002, "16 Å": 0.029}, "LAK": {"3 Å": 0.037, "5 Å": 0.004, "7 Å": 0.0, "10 Å": 0.0, "12 Å": 0.0, "14 Å": 0.007, "16 Å": 0.047}, "r²SCAN": {"3 Å": 0.039, "5 Å": 0.008, "7 Å": 0.0, "10 Å": 0.0, "12 Å": 0.0, "14 Å": 0.007, "16 Å": 0.048}, "PBEsol": {"3 Å": 0.071, "5 Å": 0.053, "7 Å": 0.006, "10 Å": 0.0, "12 Å": 0.001, "14 Å": 0.013, "16 Å": 0.066}}, "bonds_from_the_electrode_to_the_oxide_in_r²SCAN": {"interface 1": {"N–Hf": {"per_nm2": 3.0, "mean_angstrom": 2.35}, "Ta–Hf": {"per_nm2": 0.8, "mean_angstrom": 3.3}, "Ta–O": {"per_nm2": 9.1, "mean_angstrom": 2.14}}, "interface 2": {"N–Hf": {"per_nm2": 3.0, "mean_angstrom": 2.17}, "Ta–Hf": {"per_nm2": 0.8, "mean_angstrom": 3.16}, "Ta–O": {"per_nm2": 9.1, "mean_angstrom": 2.17}}}, "structure_in_r²SCAN": {"lattice_angstrom": [[11.465, 0.0, 0.0], [0.121, 11.555, 0.0], [-0.472, -0.127, 27.66]], "atoms_angstrom": ["N 9.24 11.53 0.10", "N 9.96 6.99 -0.11", "N 7.37 9.00 0.02", "N 4.80 10.57 -0.19", "Ta 9.68 9.31 0.11", "Ta 6.75 11.22 0.00", "N 11.02 2.65 -0.07", "N 8.10 4.44 0.17", "N 5.49 6.00 -0.15", "N 3.09 7.97 0.24", "N 0.48 9.55 -0.22", "Ta 10.25 4.70 0.14", "Ta 7.63 6.77 0.05", "Ta 5.31 8.23 0.00", "Ta 2.70 10.21 0.04", "N 6.57 1.79 -0.20", "N 3.85 3.57 0.01", "N 0.96 5.24 0.16", "Ta 8.79 2.34 0.06", "Ta 5.96 3.81 0.10", "Ta 3.14 5.77 0.23", "Ta 0.94 7.46 0.14", "N 2.02 0.90 -0.03", "Ta 4.28 1.32 -0.06", "Ta 1.75 3.23 0.10", "Ta -0.14 0.11 0.08", "N 9.50 9.51 2.31", "N 6.91 11.11 2.15", "Ta 9.36 11.62 2.22", "N 10.35 5.00 2.23", "N 7.97 6.63 2.17", "N 5.14 8.54 2.17", "N 2.47 9.99 2.20", "Ta 9.96 7.35 2.04", "Ta 7.37 8.84 2.22", "Ta 4.60 10.74 2.04", "N 8.39 2.05 2.19", "N 6.00 4.00 2.22", "N 3.89 5.84 2.25", "N 0.60 7.57 2.31", "Ta 10.69 2.69 2.06", "Ta 8.22 4.21 2.34", "Ta 5.81 6.42 2.03", "Ta 2.76 7.70 2.28", "Ta 0.28 9.77 2.05", "N 4.10 1.46 2.30", "N 1.46 3.04 2.20", "Ta 6.19 1.68 1.98", "Ta 3.60 3.73 2.20", "Ta 1.15 5.30 2.31", "N -0.08 0.52 2.17", "Ta 2.14 0.70 2.14", "N 8.89 11.60 4.40", "N 9.99 7.34 4.31", "N 7.46 9.26 4.28", "N 4.65 10.51 4.23", "Ta 9.74 9.61 4.43", "Ta 6.69 11.23 4.46", "N 10.92 2.60 4.32", "N 8.07 5.01 4.29", "N 5.60 6.24 4.35", "N 3.01 8.05 4.40", "N 0.45 9.76 4.27", "Ta 10.13 4.54 4.31", "Ta 7.78 7.02 4.30", "Ta 5.35 8.41 4.36", "Ta 2.55 10.37 4.35", "N 6.35 1.82 4.28", "N 3.93 3.55 4.33", "N 0.65 5.18 4.35", "Ta 8.55 2.19 4.40", "Ta 6.21 3.95 4.35", "Ta 3.37 5.80 4.38", "Ta 0.76 7.34 4.48", "N 1.94 1.00 4.31", "Ta 4.22 1.21 4.50", "Ta 1.72 3.29 4.36", "Ta -0.34 0.44 4.37", "N 9.48 9.30 6.53", "N 7.03 11.00 6.55", "Ta 9.11 11.58 6.61", "N 10.36 4.67 6.43", "N 8.01 6.68 6.44", "N 5.00 8.48 6.50", "N 2.47 10.13 6.47", "Ta 10.13 6.92 6.51", "Ta 7.27 8.79 6.36", "Ta 4.73 10.64 6.49", "N 8.35 2.23 6.65", "N 5.99 4.06 6.52", "N 3.80 6.02 6.54", "N 0.56 8.01 6.51", "Ta 10.56 2.49 6.54", "Ta 8.17 4.32 6.29", "Ta 5.82 6.36 6.63", "Ta 2.69 7.82 6.51", "Ta 0.14 10.07 6.46", "N 4.18 1.89 6.58", "N 1.47 3.05 6.49", "Ta 6.28 1.61 6.58", "Ta 3.59 3.88 6.48", "Ta 1.04 5.21 6.45", "N 0.18 0.69 6.48", "Ta 2.30 0.82 6.50", "N 9.11 11.51 8.97", "N 9.90 7.17 8.66", "N 7.40 8.86 8.57", "N 4.74 10.38 8.60", "Ta 9.60 9.49 8.61", "Ta 6.92 11.10 8.65", "N 10.51 2.74 8.77", "N 8.15 4.46 8.50", "N 5.45 6.23 8.93", "N 2.64 8.12 8.74", "N 0.14 9.80 8.63", "Ta 10.18 4.98 8.53", "Ta 7.72 6.63 8.64", "Ta 5.43 8.37 8.58", "Ta 2.13 10.38 8.57", "N 6.31 1.78 8.86", "N 3.87 3.83 8.61", "N 0.95 5.09 8.77", "Ta 8.48 1.94 8.74", "Ta 6.04 4.23 8.64", "Ta 3.03 5.85 8.54", "Ta 0.60 7.23 8.51", "N 2.08 1.01 8.66", "Ta 4.33 0.92 8.57", "Ta 1.92 3.21 8.58", "Ta -0.30 0.52 8.55", "O 16.73 19.80 10.62", "O 13.96 14.63 10.67", "O 13.34 21.75 10.63", "O 10.19 16.59 10.58", "O 6.88 10.70 10.67", "O 15.92 23.19 10.69", "O 14.74 17.72 10.70", "O 11.61 12.82 10.64", "O 9.61 20.48 10.65", "O 6.46 15.76 10.73", "Hf 17.34 17.77 11.14", "Hf 14.99 13.17 11.56", "Hf 13.87 19.70 10.82", "Hf 10.64 14.65 11.01", "Hf 8.56 21.67 11.82", "Hf 16.69 21.57 11.63", "Hf 14.09 16.24 11.94", "Hf 12.01 11.34 11.88", "Hf 10.07 18.51 11.45", "Hf 7.30 14.14 11.70", "O 16.80 13.72 12.19", "O 14.95 20.59 12.31", "O 12.11 15.87 12.23", "O 9.98 11.27 12.19", "O 7.82 18.25 10.86", "O 16.06 16.57 12.71", "O 13.77 12.03 12.75", "O 12.02 18.96 10.65", "O 9.30 14.35 12.61", "O 6.86 21.21 12.94", "O 17.26 18.74 13.06", "O 14.56 14.51 13.21", "O 12.43 21.27 13.17", "O 9.84 17.08 13.11", "O 7.67 12.20 13.00", "O 16.21 22.45 13.47", "O 13.78 17.58 13.49", "O 11.53 12.77 13.54", "O 9.16 19.95 13.16", "O 7.03 15.21 13.46", "Hf 16.50 14.84 14.01", "Hf 14.31 21.66 14.00", "Hf 11.73 17.11 13.92", "Hf 9.53 12.49 13.95", "Hf 7.34 19.46 14.12", "Hf 15.65 18.07 14.31", "Hf 13.20 13.47 14.46", "Hf 11.03 20.31 14.29", "Hf 8.76 15.84 14.34", "Hf 6.51 22.82 14.44", "O 17.02 13.08 14.89", "O 14.85 19.91 14.83", "O 12.36 15.29 14.85", "O 10.01 22.16 14.70", "O 7.84 17.63 14.80", "O 16.55 16.45 15.35", "O 14.17 11.80 15.38", "O 11.95 18.73 15.33", "O 9.61 14.11 15.33", "O 7.37 21.07 15.42", "O 17.33 18.99 15.70", "O 15.00 14.37 15.74", "O 12.81 21.25 15.66", "O 10.39 16.64 15.65", "O 8.07 12.06 15.66", "O 16.86 22.42 16.21", "O 14.56 17.75 16.15", "O 12.22 13.16 16.28", "O 9.89 20.02 16.10", "O 7.63 15.47 16.18", "Hf 15.87 12.69 16.66", "Hf 13.65 19.57 16.57", "Hf 11.31 14.98 16.62", "Hf 9.09 21.90 16.58", "Hf 6.73 17.27 16.62", "Hf 17.38 20.62 17.05", "Hf 15.03 16.00 17.05", "Hf 12.73 11.32 17.01", "Hf 10.46 18.28 16.99", "Hf 8.12 13.69 17.03", "O 15.38 20.26 17.44", "O 13.04 15.64 17.48", "O 10.83 22.64 17.33", "O 8.46 17.94 17.43", "O 6.14 13.31 17.52", "O 16.93 16.26 18.02", "O 14.60 11.64 18.01", "O 12.35 18.56 17.94", "O 10.02 13.94 18.01", "O 7.80 20.89 17.96", "O 15.35 14.12 18.38", "O 13.10 21.02 18.23", "O 10.76 16.39 18.28", "O 8.44 11.80 18.25", "O 6.21 18.72 18.33", "O 17.01 21.69 18.86", "O 14.67 17.05 18.86", "O 12.35 12.35 18.93", "O 10.10 19.25 18.84", "O 7.77 14.73 18.88", "Hf 17.24 14.40 19.33", "Hf 15.00 21.33 19.20", "Hf 12.65 16.72 19.26", "Hf 10.34 12.06 19.21", "Hf 8.10 18.98 19.24", "Hf 16.40 17.68 19.70", "Hf 14.05 13.15 19.72", "Hf 11.84 19.99 19.58", "Hf 9.53 15.38 19.67", "Hf 7.28 22.39 19.61", "O 15.56 19.53 20.08", "O 13.16 14.98 20.19", "O 10.71 21.69 19.83", "O 8.60 17.18 20.10", "O 6.34 12.67 20.22", "O 17.30 16.02 20.68", "O 14.99 11.45 20.60", "O 12.77 18.36 20.53", "O 10.41 13.70 20.66", "O 8.12 20.68 20.50", "O 15.79 14.01 21.08", "O 13.54 20.92 20.75", "O 11.11 16.29 20.90", "O 8.84 11.67 20.86", "O 6.65 18.55 21.01", "O 15.23 17.32 21.50", "O 13.09 12.88 21.55", "O 10.81 19.67 21.50", "O 8.39 15.00 21.62", "O 6.23 22.10 21.48", "Hf 16.71 12.37 22.03", "Hf 14.34 19.18 21.77", "Hf 12.02 14.62 21.93", "Hf 9.84 21.42 21.74", "Hf 7.52 16.80 21.91", "Hf 15.80 15.68 22.50", "Hf 13.72 22.54 22.12", "Hf 10.96 17.84 22.44", "Hf 8.85 13.13 22.27", "Hf 6.58 20.29 22.16", "O 16.11 19.73 22.75", "O 13.85 14.97 23.07", "O 11.63 22.40 22.14", "O 9.02 17.56 22.98", "O 6.96 12.92 23.09", "O 15.59 22.73 23.19", "O 13.09 18.25 23.20", "O 10.57 13.57 23.36", "O 8.44 20.46 22.98", "O 6.04 16.60 23.29", "O 16.13 13.78 23.74", "O 13.87 20.68 23.25", "O 11.59 16.06 23.38", "O 9.18 11.29 23.43", "O 7.35 17.97 25.56", "O 15.17 16.63 24.37", "O 13.17 12.00 24.05", "O 10.93 18.65 24.31", "O 8.35 13.81 25.56", "O 6.28 21.01 24.08", "Hf 15.69 20.94 24.40", "Hf 13.18 16.58 24.57", "Hf 11.20 11.50 24.08", "Hf 9.35 18.26 25.45", "Hf 6.25 13.40 25.22", "Hf 16.90 17.35 25.33", "Hf 14.31 13.44 24.72", "Hf 12.65 19.83 24.72", "Hf 10.32 14.30 25.53", "Hf 8.08 21.67 24.65", "O 16.17 19.33 25.56", "O 12.82 14.69 25.53", "O 11.28 21.19 24.50", "O 9.98 16.30 25.68", "O 6.77 11.41 25.62", "O 14.01 21.09 25.67", "O 13.05 18.12 25.91", "O 10.76 12.22 25.82", "O 9.03 20.37 25.72", "O 5.86 15.35 25.72"]}, "run_times": ["relaxation with r²SCAN (310 atoms): 14 s on one H200.", "single point with r²SCAN (310 atoms): 1,690 s on 32 vCPUs (AMD EPYC).", "single point with HSE06 (310 atoms): 318 s on one H200.", "single point with LAK (310 atoms): 2,741 s on 32 vCPUs (AMD EPYC).", "single point with PBEsol (310 atoms): 1,035 s on 32 vCPUs (AMD EPYC)."]}